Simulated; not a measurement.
{"formula": "RbTi2Br9", "space_group": "P2/c", "property": "point defect", "of": {"defect": "Ta on Ti's site"}, "method": {"name": "r²SCAN+rVV10 supercell at one k-point, searched from several starting structures in PBEsol, corrected for its size, and set against HSE06's band edges", "program": "VASP 6.6.1, with our DFT code for the band edges and the permittivity, our DFT code for the search for higher spins, and pydefect 0.10.1 for the correction"}, "notes": ["Charges from +1 to −1 were calculated, in a supercell of 48 atoms whose images lie 11.6 Å apart. There, at one mean-value k-point, away from Γ, VASP relaxed eleven defect structures with PBEsol, and then, with r²SCAN+rVV10, the best at each charge that the defect held. A relaxation stops, often at its first step in the second functional, once it is predicted to gain under 4 meV more in the first or 8 meV in the second, and that gain is counted. One that runs out of steps may have up to 50 meV left. The size correction (after Kumagai and Oba) uses a static permittivity of 6.6 to 10.7 by axis.", "Where Ta has a partly filled d or f shell, its levels are less sure, since r²SCAN misplaces such a shell.", "Spin–orbit coupling is left out, though it is strong in the 5d shell of Ta, so any level or spin that involves that shell is less sure.", "The remaining notes are on the crystal's structure and ground state.", "The gap of a halide in r²SCAN+rVV10 is typically 25 to 35% too narrow, by our tests."], "caution": "Some of these results are doubtful; see the notes after them.", "values": {"host_band_gap_eV": 2.69, "stable_charges": [1, 0, -1], "transition_levels": [{"charges": "+1/0", "above_valence_band_eV": 1.77, "below_conduction_band_eV": 0.92}, {"charges": "0/-1", "above_valence_band_eV": 2.55, "below_conduction_band_eV": 0.14}], "formation_energy_with_fermi_level_at_valence_band_top_eV": {"+1": -1.5, "0": 0.27, "-1": 2.82}, "formation_energy_with_fermi_level_in_mid_gap_eV": -0.16, "growth_for_these_energies": {"chemical_potentials_from_elements_at_0_K_eV": {"Ta": -1.67, "Ti": -2.96}, "in_equilibrium_with": ["the phases into which the crystal would decompose, in its place", "solid Rb₂TiBr₆ (structure by analogy)", "solid TiBr₄ (structure by analogy)", "solid TiBr₃ from the Materials Project", "solid RbTaBr₆ from OQMD"]}, "unpaired_electrons": {"+1": 0, "0": 1, "-1": null}, "capture_of_a_carrier": {"charge_before": 0, "captures": "hole", "zero_phonon_line_eV": 1.77, "relaxation_energy_eV": 0.47, "mean_phonon_energy_meV": 28, "huang_rhys_factor": null, "classical_barrier_to_nonradiative_capture_eV": null, "emission_peak_if_radiative_eV": 1.31, "emission_width_at_300_K_eV": 0.38}}, "structure": {"cell": {"a": 9.571, "b": 6.518, "c": 12.564, "beta": 113.09}, "sites": [["Rb", "2e", 0, 0.0856, 0.25], ["Ti", "4g", 0.3233, 0.245, 0.6321], ["Br", "2f", 0.5, 0.4571, 0.25], ["Br", "4g", 0.1067, 0.3985, 0.6534], ["Br", "4g", 0.2036, 0.0782, 0.0553], ["Br", "4g", 0.2944, 0.4022, 0.4541], ["Br", "4g", 0.4112, 0.0904, 0.8443]], "relaxed_in": "r²SCAN+rVV10", "starting_structure": "a guess, made by putting other elements into another crystal's structure, and relaxing or resizing it with learned potentials"}, "ground_state": {"method": "r²SCAN+rVV10", "program": "our DFT code", "energy_above_hull_meV_per_atom": 5, "magnetic_order": "none"}, "notes_on_the_results": {"notes": ["Aligned by the mean electrostatic potential, HSE06's valence-band top lies 0.44 eV below r²SCAN+rVV10's, and its conduction-band bottom 0.43 eV above r²SCAN+rVV10's, whose gap is 1.82 eV with the supercell's settings. Unless it is said below, a deep level stays put while those edges move, so its depth changes by that edge's shift.", "At a charge of +1, it has 6 Br at 2.42 to 2.65 Å, where Ti had 6 Br at 2.38 to 2.66 Å. At a charge of 0, with one unpaired electron and 83% of the atoms' spin on one Ti and one Ta, it has 6 Br at 2.46 to 2.62 Å, where Ti had 6 Br at 2.38 to 2.66 Å. At a charge of −1, it has 6 Br at 2.50 to 2.59 Å and 1 Ti at 3.01 Å, where Ti had 6 Br at 2.38 to 2.66 Å, and lies 0.3 Å off the site.", "By these energies the crystal can't form from Br₂ at 1000 K and 1 bar (−1.08 eV for Br), so, of the growths that its competing phases allow, the one that needs the least of that gas is taken, whether or not it is the best. These energies put the crystal 5 meV per atom above its competing phases of other formulas, which is within the functional's error, so it is taken as level with them, which narrows the chemical potentials' range or fixes them.", "Where a closed shell's last filled and first empty orbitals lay close in energy and were at least partly localised, our DFT code relaxed it in r²SCAN+rVV10 both without spin and as a triplet. For the charge of −1, where they lay 0.13 eV apart, the triplet puts an electron into the conduction band, and so isn't counted as a state of the defect; its total energy is 0.14 eV lower than the closed shell's. With the true, wider gap the defect might hold such a triplet, so the spin at −1 is unsure in r²SCAN+rVV10. No state with opposed spins and no net moment was sought.", "At a charge of 0 the defect can capture a hole from the valence-band top, which frees 1.77 eV. The atoms then move, by 3.2 amu^½ Å in mass-weighted distance, and give 0.47 eV to phonons, so the emission peaks at 1.31 eV. Of that relaxation, 0.14 eV is the correction for the cell's size, mostly for the ions' polarisation beyond it. The motion and its forces are only those within the cell. By the forces that set off that motion, the phonons' mean energy is 28 meV. That makes the band 0.27 eV wide at half its height in the cold, and 0.38 eV at 300 K. The classical barrier to capture and the Huang–Rhys factor are too sensitive to the small forces that were left on the initial structure to be given. Any error in HSE06's gap passes into these energies. Stiff modes rule the phonons' mean energy, so a Huang–Rhys factor made from it would be a lower bound. This isn't the light of a transition within Ta's own d or f shells, which wasn't calculated. The hole is taken from its band's edge, though by this method it first traps itself in this crystal, by 0.25 eV, which would lower the zero-phonon line by as much. In our tests in GaN, this method's emission peaks were 0.15 to 0.9 eV too low.", "With the Fermi level less than 1.50 eV above the valence-band top its energy is below zero, so it would form until it had pushed the Fermi level back.", "The level (0/−1) lies inside r²SCAN's own conduction band, and would leave the gap if it moved with that edge to HSE06's. By this method, the last electron at a charge of −1 is bound hardly more deeply, if at all, than one that traps itself in the perfect crystal, which gains 0.24 eV with its self-interaction avoided. So it may belong or pass to the host, and that charge may not be stable. Each charge's spin was chosen at a k-point that splits degenerate levels, and in PBEsol unless another came close there or a triplet was run as above, so a higher one may be the true one. Only the nearest neighbours are listed, so longer bonds may be left out. HSE06 often makes so wide a gap too narrow, by a few tenths of an eV or, in the widest, by over 2 eV, so levels may lie further from one edge or both than is given, and one just inside the true gap may be missed. The edges' error also passes into the formation energies of charged states, and of those with a shallow or localised carrier."], "on_the_method": {"known_error": "Twenty donors' levels were 0.15 eV from measured ones on average, but the seven deeper than 0.1 eV were 0.4 off and the worst 1.4; formation energies were 0.5 eV off for Schottky and Frenkel pairs, nearly all in halides, and a like calculation of neutral oxygen vacancies was 0.8 eV off."}}, "run_times": {"this_property": ["Our DFT code, r²SCAN single point (24 atoms, 12 k-points): 10 s on 4 vCPUs (Intel Xeon).", "Our DFT code, r²SCAN single point (24 atoms, 60 k-points): 14 s on 16 vCPUs (Intel Xeon).", "Our DFT code, r²SCAN single point with band energies, 4 runs (24 atoms): from 10 s (45 k-points, bands at 4 k-points) to 16 s (12 k-points, bands at 55 k-points) on 16 vCPUs, summing to 54 s.", "Our DFT code, HSE06 single point with band energies (24 atoms, 12 k-points, bands at 3 k-points): 2.4 min on 32 vCPUs (Intel Xeon).", "Our DFT code, r²SCAN DFPT Γ-point phonons, permittivity and Born charges with their ground state (24 atoms, 24 k-points, further k-points of its own for the field's response): 94 s on 16 vCPUs (AMD EPYC).", "pydefect, finite-size charge corrections, 13 runs: 2 to 3 s each on 4 vCPUs, summing to 28 s.", "Our DFT code, r²SCAN+rVV10 relaxation of a supercell's atoms, to compare its spins, 2 runs (48 atoms, 1 k-point): 3.4 min (2 steps) and 14 min (spin-polarised, 4 steps) on 4 vCPUs (Intel Xeon).", "Its runs, timed or not, include those on the perfect crystal, and any on an element, but not those behind its hull of competing phases."]}}